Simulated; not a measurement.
{"formula": "SrMgAuSn2", "space_group": "I-4m2", "property": "orbital make-up of the electronic states", "method": {"name": "r²SCAN, with Löwdin's projections of the states", "program": "our DFT code", "known_error": "In our tests on 61 crystals, our DFT code and VASP agreed within 0.05 eV on a centre and 1 point on a share nine times in ten, but another choice of orbitals often changes a share by 10 to 60% of itself, and typically moves a centre by 0.1 eV, or by 0.3 for an early metal's d and 0.7 for a metal's p."}, "notes": ["Our DFT code projects the states on free atoms' orbitals, made orthogonal by Löwdin's method, and our own script averages over energy, so counts and shares are approximate.", "A shell's centre is the mean energy of the middle 80% of its filled states, over all its element's atoms, and its marks are the means around their 10% and 90% points. Its count includes its share of the bonds, so a formally empty shell has one too.", "Energies are from the Fermi level, and states are counted down to −12 eV, or −17 for Sn 5s and Sn 5p. A shell may have gaps between its marks, so its centre is a mean and needn't be a level. Weight in a distant band can pull a mark far out, and the centre too.", "Densities of states are of both spins, and are converged to about 5%, except beside narrow peaks and in dips. Those at the Fermi level are averaged over about 0.1 eV, so beside a steep edge they take in its tail.", "The rest of the states lies in shells that aren't named, such as most elements' outer s, or in no orbital, as between the atoms. Most metals' empty p shells aren't projected on, so their neighbours' counts and shares take in part of that weight.", "The empty d shell of Sr is projected on for the shares, and not for the counts.", "The d shell of Sr is wide enough to take in part of the neighbours' states, so its weight at the Fermi level can be too high.", "These states are calculated without spin–orbit coupling, which would split Au 5d and Sn 5p."], "structure": {"cell": {"a": 4.61, "c": 12.251}, "sites": [["Sr", "2a", 0, 0, 0], ["Mg", "2c", 0, 0.5, 0.25], ["Au", "2d", 0, 0.5, 0.75], ["Sn", "4e", 0, 0, 0.3841]], "relaxed_in": "r²SCAN", "starting_structure": "a calculated one from the Alexandria database"}, "values": {"filled_shells": {"Au 5d": {"electrons_per_atom": 9.7, "centre_eV": -4.83, "lower_mark_eV": -5.4, "upper_mark_eV": -3.5}, "Sn 5s": {"electrons_per_atom": 1.6, "centre_eV": -7.7, "lower_mark_eV": -9.4, "upper_mark_eV": -2.8}, "Sn 5p": {"electrons_per_atom": 3.6, "centre_eV": -2.63, "lower_mark_eV": -5.7, "upper_mark_eV": -0.8}}, "states_at_the_fermi_level_per_eV_per_atom": 0.22, "mean_states_per_eV_per_atom_in_ranges_from_the_fermi_level": {"−1.5 to 0 eV": 0.4, "−0.3 to 0 eV": 0.23, "0 to 0.3 eV": 0.21, "0 to 1.5 eV": 0.31}, "shares_at_the_fermi_level_percent": {"Sn 5p": 59, "Sr 4d": 18, "Au 5d": 7, "Sn 5s": 5, "the rest": 12}, "states_at_the_fermi_level_per_eV_per_atom_of_its_element": {"Sr 4d": 0.19, "Au 5d": 0.073, "Sn 5s": 0.028, "Sn 5p": 0.32}}, "ground_state": {"method": "r²SCAN", "program": "our DFT code", "energy_above_hull_meV_per_atom": 48, "magnetic_order": "none"}, "notes_on_the_results": {"notes": ["Within 1.5 eV of the Fermi level the density of states, per eV and atom and averaged over about 0.1 eV, is highest (0.66) at the lower end of that range. Within 1.5 eV of the Fermi level it is lowest (0.19) at +0.50 eV."]}, "run_times": {"this_property": ["Our DFT code, r²SCAN single point with density of states, 2 runs (5 atoms, 8×8×8 k-mesh, 15×15×15 k-mesh for the density of states): 56 to 60 s each on 4 vCPUs (AMD EPYC).", "Of these, the runs added for the analysis of the shells (methods run: r²SCAN) used 4.0 vCPU-minutes.", "Of these, the runs added for the analysis of the Fermi level (methods run: r²SCAN) used 3.7 vCPU-minutes.", "A calculation may also rest on runs that weren't added for it."]}}